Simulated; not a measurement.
{"formula": "In2GaCrBr6", "space_group": "R-3", "property": "magnetic ground state among collinear orders", "method": {"name": "r²SCAN+U+rVV10 (U = 1 eV on Cr)", "program": "dft", "known_error": "On oxides and halides with a U in our tests, it told rightly whether a magnet has a net moment or is an antiferromagnet in 158 of 184, missed measured ordered moments by 0.3 μB on average, and gave an order to 10 of 11 that really have none. Its competing phases and elements may have used any of our builds. Put on one zero, their energies agreed within 0.13 meV per atom in nine of ten, but about one magnetic run in fifty ended in another state."}, "notes": ["The moments are spins alone, and a site's is that within a sphere whose radius is about 0.4 of its atom's shortest bond.", "In our tests on five chlorides and bromides, the gap in r²SCAN with a U was up to 1.5 eV too narrow."], "caution": "Some of these results are doubtful; see the notes after them.", "values": {"magnetic_order": "antiferromagnetic", "kind_of_order_is_decided_in_this_method": true, "net_moment_μB_per_formula_unit": 0.0, "site_moments_μB": {"Cr": [3.02, -3.02]}, "list_of_orders": [{"order": "the ground state's order (spins opposed in 1/3 of the Cr–Cr pairs at 7.30 Å)", "energy_meV_per_magnetic_atom": -14.7}, {"order": "spins opposed in all of the Cr–Cr pairs at 7.30 Å", "energy_meV_per_magnetic_atom": -10.8}, {"order": "spins opposed in 2/3 of the Cr–Cr pairs at 7.30 Å", "energy_meV_per_magnetic_atom": -4.2}, {"order": "parallel spins", "energy_meV_per_magnetic_atom": 0}]}, "structure": {"cell": {"a": 7.703, "c": 17.54}, "sites": [["In", "6c", 0, 0, 0.2648], ["Ga", "3a", 0, 0, 0], ["Cr", "3b", 0, 0, 0.5], ["Br", "18f", 0.0336, 0.4495, 0.2497]], "relaxed_in": "r²SCAN+U+rVV10 (U = 1 eV on Cr)", "starting_structure": "a calculated one from the Alexandria database"}, "ground_state": {"method": "r²SCAN+U+rVV10", "program": "dft", "energy_above_hull_meV_per_atom": 93}, "notes_on_the_results": {"notes": ["By their coarse meshes of k-points, the list's energies can be several meV off.", "The crystal's relaxation moved far from the starting structure.", "The crystal's relaxation began in space group R3 with 10 atoms in the primitive cell, and ended within 0.03 Å of the higher symmetry of space group R-3.", "Spins are opposed in 1/3 of the Cr–Cr pairs at 7.35 Å and in 2/3 at 7.70 Å. The spins form alternating (101) layers, 6.2 Å apart. With its spins parallel, the net moment is 3.00 μB per formula unit, which counts the spin outside the spheres too.", "This is the lowest state found from eight collinear starts. The list's distances and energies, per Cr, are from rougher runs with fewer k-points, on the structure relaxed from parallel spins. With the two compared states relaxed and with the full k-points, this state lies 15.3 meV per Cr below parallel spins. The list leaves out the state without moments, which lies at +3072.", "In its magnetic order, a distortion shifts atoms by up to 0.02 Å, which is averaged out in the structure that is given."]}}